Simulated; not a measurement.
{"property": "how strain changes a hop's barrier", "host": "wurtzite BeO", "formula": "BeO", "defect": "C on a site of O paired with a vacancy of O", "symbol": "C_O–v_O", "method": "Plane-wave PAW DFT, in a supercell of 224 sites with one k-point away from Γ, Gaussian smearing of 0.01 eV and no symmetry, at 0 K and without vibrations, dispersion or spin–orbit coupling. The starts are the lowest form and the highest saddle of the lowest path for long-range travel that a search with elastic bands had found in r²SCAN, without strain and with an older build. That path keeps the vacancy within 3.8 Å of the guest. r²SCAN relaxed the atoms to 0.005 eV/Å without strain, and to 0.01 at each strain of the series. The saddle, to twice those forces, came from a minimum-mode search that tested its curvature and order once but not its ends, and was mostly followed by relaxations across that mode and our own Newton steps along it. HSE06 and PBEsol each moved the atoms again, without strain. Each method has its own lattice and elastic constants, and its cutoff's middle is 570 eV in r²SCAN, 510 eV in HSE06 and 510 eV in PBEsol. Each relaxed cell was searched for lower electronic states. A strained one starts from the unstrained structure and magnetic order, so another form may come lower under strain. Dipoles come from the stress less the perfect supercell's, averaged over the defect's own symmetry. Charged formation energies have Kumagai and Oba's correction, with r²SCAN's static permittivity and its slope in the strain. Their dipoles take the band edge's own slope, in place of the program's estimated offset. A barrier is a plain difference of energies.", "known_error": "This kind missed its check against measurements. The main methods missed five measured migration volumes, all small, by 93% of their mean size on average. Only one was in a host with a gap, germanium, where r²SCAN has the right sign but over twice the size. No saddle's anisotropy was checked. A migration volume can depend on the supercell's size, mostly in oxides and Ge. In r²SCAN a larger supercell changed 13 of 77 migration volumes by over 10% and 0.5 Å³, with a median of 19% among those. Ten of them were among the 32 in oxides, and two among the five in Ge.", "definitions": "Strain and stress are positive in tension. The conventional cell's a lies along x and its b in the plane of x and y, and tensors are listed as xx, yy, zz, yz, xz and xy. The elastic dipole is minus the formation energy's slope in the strain, with the atoms' chemical potentials fixed. The relaxation volume is that energy's slope in the pressure, where 1 Å³ is 6.24 meV/GPa. It's the crystal's change of volume at a fixed number of sites. An atom's listed neighbours are only its nearest, and may leave out bonds that are over about a tenth longer. So these volumes and the series leave out the new site that a vacancy's atom may take elsewhere, which its formation volume and enthalpy would include. A charged defect's values depend on where its electrons go, and have the Fermi level tied to the valence band's top unless they name the conduction band. Where a strain splits either edge, dipoles and slopes take its mean. The barrier is the saddle's energy over the lowest form's, which needn't lie beside it, and leaves out the defect's formation. The migration dipole is the saddle's less the mean over the lowest form's orientations, and a positive migration volume means that pressure raises the barrier. Under biaxial strain the crystal is a film on the named plane with a free face, and under uniaxial stress a bar along the named direction with free sides, both by linear elasticity. Slopes are for the printed orientation under each equivalent plane or direction. The series takes at each sign the one that lowers the energy most, as if the defect could turn, and does so for the form and the saddle separately, so it gives the easiest copy of this hop, which needn't be enough for long-range travel. The barrier's slopes hold only while a strain splits the lowest form's orientations by less than kT.", "notes": ["Another saddle on the path lay within 0.15 eV of this one, and could become the highest under strain.", "This charge needn't be the stable one at a given Fermi level.", "The series changes the barrier by more than the margin at which the search met another path's top. No such rival was strained, so at the larger strains this needn't be the barrier to travel.", "Without strain, one such path runs only within one plane, or any equivalent one, and the search found none as low that spreads further.", "In r²SCAN the search for lower electronic states lowered the saddle by 0.44 eV, and the values are for that lower state.", "The series has no value for the saddle at a biaxial strain of +2%, since the search left this saddle."], "host_crystal": {"space_group": "P6_3mc", "a_b_c_Å": {"r²SCAN": [2.691, 2.691, 4.371], "HSE06": [2.684, 2.684, 4.357], "PBEsol": [2.692, 2.692, 4.371]}, "volume_per_atom_Å3": {"r²SCAN": 6.85, "HSE06": 6.8, "PBEsol": 6.86}, "bulk_modulus_GPa": {"r²SCAN": 225, "HSE06": 228, "PBEsol": 217}, "elastic_constants_in_r²SCAN_GPa": {"C11": 462, "C12": 125, "C13": 87, "C33": 501, "C44": 149, "C66": 168}, "band_gap_eV": {"r²SCAN": 8.56, "HSE06": 9.65, "PBEsol": 7.52}, "gap_under_pressure_meV_per_GPa": {"r²SCAN": 49.3, "HSE06": 50.0, "PBEsol": 48.1}}, "lowest_form": {"charge": -2, "net_spin_μB": 0, "structure_in_r²SCAN": {"point_group_within_0.1_Å": "m", "in_words": "One C has 5 Be at 1.65 to 1.71 Å, and lies 0.17 Å from a site of O, which in the perfect crystal has 4 neighbours at a mean 1.65 Å. One Be lies between the sites, with 2 O at 1.68 Å and 1 C at 1.71 Å. A site of Be, which in the perfect crystal has 4 neighbours at a mean 1.65 Å, is empty, with 3 O at 1.72 to 1.80 Å from its middle. A site of O, which in the perfect crystal has 4 neighbours at a mean 1.65 Å, is empty, with 3 Be at 1.53 to 1.66 Å from its middle.", "nearest_atoms_Å": ["Be -0.34 0.20 0.14", "C -0.32 0.18 -1.57", "Be 1.02 -2.02 0.94", "Be 2.26 0.13 0.95", "Be 1.08 -0.62 -1.21", "Be -1.73 -0.61 -1.23", "Be -0.34 1.80 -1.23", "Be -0.33 0.19 -3.25", "O -1.77 -0.62 0.47", "O -0.35 1.84 0.47", "O -0.35 0.20 2.78"]}, "elastic_dipole_eV": {"r²SCAN": [16.1, 14.9, 1.3, 0.9, -1.5, -1.1], "HSE06": [16.0, 14.8, 2.0, 0.8, -1.4, -1.1], "PBEsol": [15.2, 14.1, -0.4, 0.8, -1.4, -1.0]}, "relaxation_volume_Å3": {"r²SCAN": 7.7, "HSE06": 7.7, "PBEsol": 7.1}, "relaxation_volume_with_the_Fermi_level_at_the_conduction_band_Å3": {"r²SCAN": -8.1, "HSE06": -8.3, "PBEsol": -8.3}}, "saddle": {"charge": -2, "net_spin_μB": 0, "structure_in_r²SCAN": {"point_group_within_0.1_Å": "1", "in_words": "One C has 5 Be at 1.62 to 1.72 Å, and lies on a site of O, which in the perfect crystal has 4 neighbours at a mean 1.65 Å. One Be lies between the sites, with 3 O at 1.66 to 1.79 Å, 1 C at 1.72 Å and 1 Be at 2.04 Å. One O lies between the sites, with 1 Be at 1.49 Å and 3 Be at 1.73 to 1.78 Å. A site of Be, which in the perfect crystal has 4 neighbours at a mean 1.65 Å, is empty, with 3 O at 1.71 to 1.85 Å from its middle. A site of O, which in the perfect crystal has 4 neighbours at a mean 1.65 Å, is empty, with 4 Be at 1.44 to 1.69 Å from its middle. A site of O, which in the perfect crystal has 4 neighbours at a mean 1.65 Å, is empty, with 1 Be at 1.75 Å, 1 Be at 1.93 Å and 1 Be at 2.10 Å from its middle. The host's other largest moves are Be by 0.46 Å and Be by 0.35 Å. The largest moments, in μB, are 0.14 on Be and -0.13 on Be.", "nearest_atoms_Å": ["Be -0.35 0.85 -0.02", "C -0.28 0.98 -1.74", "O 0.09 -0.86 0.23", "Be 0.97 -1.79 0.97", "Be -0.19 -1.83 -1.18", "Be 1.12 0.19 -1.60", "Be -1.50 -1.17 0.86", "Be -0.27 2.58 -1.34", "O -1.88 0.27 0.29", "Be -0.28 0.98 -3.41", "Be -1.73 0.22 -1.39", "Be -0.23 -3.73 0.89", "O -0.28 2.60 0.34", "Be 2.51 1.04 0.89", "O -0.26 0.96 2.64"]}, "Bader_charges_and_volumes_in_r²SCAN": "C -3.37 e and 18.0 Å³; Be +1.69 e and 2.0 Å³; O -1.86 e and 13.2 Å³", "elastic_dipole_eV": {"r²SCAN": [23.0, 26.6, 8.9, -4.1, -1.7, -6.9], "HSE06": [23.3, 26.8, 10.0, -4.1, -1.7, -6.8], "PBEsol": [21.9, 25.2, 7.3, -4.2, -1.6, -6.4]}, "relaxation_volume_Å3": {"r²SCAN": 13.9, "HSE06": 14.1, "PBEsol": 13.4}, "relaxation_volume_with_the_Fermi_level_at_the_conduction_band_Å3": {"r²SCAN": -1.9, "HSE06": -1.9, "PBEsol": -2.0}}, "hop": {"largest_moves_between_its_ends": "O by (1.4, 2.2, 0.0) Å", "barrier_eV": {"r²SCAN": 5.29, "HSE06": 5.37, "PBEsol": 4.93}, "migration_dipole_eV": {"r²SCAN": [7.5, 11.1, 7.6, -4.1, -1.7, -6.9], "HSE06": [8.0, 11.4, 8.1, -4.1, -1.7, -6.8], "PBEsol": [7.2, 10.5, 7.7, -4.2, -1.6, -6.4]}, "migration_volume_Å3": {"r²SCAN": 6.2, "HSE06": 6.4, "PBEsol": 6.2}, "slopes_of_the_barrier": {"meV_per_%_of_biaxial_strain": {"(0 0 1)": {"r²SCAN": -160, "HSE06": -165, "PBEsol": -149}}, "meV_per_%_of_strain_under_uniaxial_stress": {"[1 0 0]": {"r²SCAN": -38, "HSE06": -40, "PBEsol": -35}, "[1 1 0]": {"r²SCAN": 3, "HSE06": 0, "PBEsol": 4}, "[0 1 0]": {"r²SCAN": -146, "HSE06": -146, "PBEsol": -135}}}, "classical_rates_with_an_assumed_prefactor_of_1e13_per_s": {"at_400_°C": {"log10_of_hops_per_s": {"r²SCAN": -26.6, "HSE06": -27.2, "PBEsol": -23.9}, "factor_at_1_GPa_of_pressure": {"r²SCAN": 0.51, "HSE06": 0.5, "PBEsol": 0.51}, "range_of_the_methods_in_decades": 3.3}}}, "agreement_of_the_methods": "Each of the defect's volumes and slopes has 3 methods. Of the 8 that aren't close to zero, they agree on every sign, and their range is a median 7% of the largest size.", "series_in_r²SCAN": {"hydrostatic_pressure": {"volume_change_%": [-1.5, 0.0, 1.5], "pressure_GPa": [3.47, 0.0, -3.27], "lowest_form": {"mean_distance_from_C_to_its_5_nearest_Be_Å": [1.665, 1.671, 1.677], "mean_distance_from_an_empty_site_of_O_to_its_neighbours_less_any_that_has_left_its_site_Å": [1.559, 1.574, 1.589]}, "saddle": {"mean_distance_from_C_to_its_5_nearest_Be_Å": [1.66, 1.667, 1.674], "mean_distance_from_an_empty_site_of_O_to_its_neighbours_less_any_that_has_left_its_site_Å": [1.737, 1.753, 1.771]}, "barrier_eV": [5.419, 5.29, 5.156]}, "biaxial_strain_on_(0 0 1)": {"strain_%": [-2.0, -1.0, 0.0, 1.0, 2.0], "stress_GPa": [-12.19, -5.82, 0.0, 5.32, 10.16], "volume_change_per_unit_strain": 1.65, "lowest_form": {"mean_distance_from_C_to_its_5_nearest_Be_Å": [1.659, 1.665, 1.671, 1.677, 1.683], "mean_distance_from_an_empty_site_of_O_to_its_neighbours_less_any_that_has_left_its_site_Å": [1.556, 1.565, 1.574, 1.583, 1.593]}, "saddle": {"mean_distance_from_C_to_its_5_nearest_Be_Å": [1.654, 1.66, 1.667, 1.674, null], "mean_distance_from_an_empty_site_of_O_to_its_neighbours_less_any_that_has_left_its_site_Å": [1.724, 1.738, 1.753, 1.77, null]}, "barrier_eV": [5.585, 5.443, 5.29, 5.12, null]}, "uniaxial_stress_along_[1 0 0]_unless_another_is_named": {"strain_%": [-1.0, 0.0, 1.0], "stress_GPa": [-4.33, 0.0, 4.08], "volume_change_per_unit_strain": 0.62, "lowest_form": {"direction": ["[1 1 0]", null, "[1 0 0]"], "mean_distance_from_C_to_its_5_nearest_Be_Å": [1.669, 1.671, 1.673], "mean_distance_from_an_empty_site_of_O_to_its_neighbours_less_any_that_has_left_its_site_Å": [1.567, 1.574, 1.575]}, "saddle": {"direction": ["[1 1 0]", null, "[0 1 0]"], "mean_distance_from_C_to_its_5_nearest_Be_Å": [1.664, 1.667, 1.669], "mean_distance_from_an_empty_site_of_O_to_its_neighbours_less_any_that_has_left_its_site_Å": [1.745, 1.753, 1.758]}, "barrier_eV": [5.299, 5.29, 5.149]}}, "run_times": ["r²SCAN relaxation and search for lower states of the perfect supercell, in the DFT code (224 atoms): 176 s on 8 vCPUs (AMD EPYC).", "r²SCAN relaxation and search for lower states, in the DFT code (223 atoms): 160 s on 8 vCPUs (AMD EPYC 9755).", "r²SCAN relaxations and searches for lower states under strain of the perfect supercell, in the DFT code, 5 runs (224 atoms): 192 to 613 s each on 8 vCPUs (AMD EPYC).", "r²SCAN relaxations and searches for lower states under strain, in the DFT code (223 atoms): 935 s on 8 vCPUs (AMD EPYC 9755).", "r²SCAN saddle search and search for lower states, in the DFT code (223 atoms): 3,062 s on 8 vCPUs (AMD EPYC 9755).", "r²SCAN saddle searches and searches for lower states under strain, in the DFT code (223 atoms): 7,742 s on 8 vCPUs (AMD EPYC 9755).", "HSE06 relaxation and search for lower states of the perfect supercell, in the DFT code (224 atoms): 24 s on one H200.", "HSE06 relaxation and search for lower states, in the DFT code (223 atoms): 25 s on one H100.", "HSE06 saddle search and search for lower states, in the DFT code (223 atoms): 222 s on one H100.", "PBEsol relaxation and search for lower states of the perfect supercell, in the DFT code (224 atoms): 72 s on 8 vCPUs (AMD EPYC).", "PBEsol relaxation and search for lower states, in the DFT code (223 atoms): 81 s on 8 vCPUs (AMD EPYC 9755).", "PBEsol saddle search and search for lower states, in the DFT code (223 atoms): 1,335 s on 8 vCPUs (AMD EPYC 9755)."]}